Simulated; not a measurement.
{"formula": "Pt4SeS3", "space_group": "P-4m2", "property": "lattice thermal conductivity", "of": {"temperature_K": 300}, "method": {"name": "the phonons' Boltzmann equation with three-phonon, four-phonon and isotope scattering, and wave-like tunnelling between branches, on forces from r²SCAN", "program": "The DFT code, phono3py 4.13 and FourPhonon 1.3, with our own scripts for the force constants", "known_error": "In our test of r²SCAN near 300 K on 44 crystals that are bonded in three dimensions, it lay typically 13% above single crystals' measured values and 50% above polycrystals', and one in ten was off by a factor of 2."}, "notes": ["Se and S are ordered here on sites with like surroundings, over which a real sample may mix them at random. The conductivity is the ordered model's. Scattering by disorder is left out, so the disordered alloy's may be several times lower, above all where it mixes unlike masses.", "The conductivity is a mean over directions, for the perfect lattice as it is at 0 K, whether or not that survives to this temperature.", "The force constants were fitted to the forces in 140 randomly displaced supercells, with Born charges found by perturbation theory with r²SCAN.", "The strongest bonds set the cubic forces' share, which says little of a loosely held atom.", "The carriers' medians are weighted by the heat that each mode carries, and that of the free path needn't be the product of the other two. These medians follow whichever modes still carry the heat, so more scattering can raise them.", "Branches are counted from the lowest at each wavevector.", "The phonons' mesh has 1,445 wavevectors, and a listed mode's share of the heat is that of all its equivalent wavevectors together. The modes nearest Γ also stand for the longer waves that the mesh misses, so their shares, and those of the lowest frequencies, depend on the mesh.", "The grains' walls are taken to scatter every phonon. The values by axis within one grain include tunnelling.", "An element's sites are numbered in the order in which the structure lists them.", "Wavevectors q are in the reciprocal axes of the conventional cell.", "The values leave out spin–orbit coupling."], "values": {"conductivity_W_per_m_K": 45, "conductivity_by_axis_W_per_m_K": {"a": 50, "b": 50, "c": 36}, "isotopically_pure_conductivity_W_per_m_K": 46, "conductivity_in_100_nm_grains_W_per_m_K": 17, "conductivity_by_axis_within_one_100_nm_grain_W_per_m_K": {"a": 19, "b": 19, "c": 13}, "frequency_below_which_heat_is_carried_in_100_nm_grains_cm-1": {"50%": 80, "90%": 141}, "percent_of_heat_by_the_lowest_three_branches_in_100_nm_grains": 40, "lattice_thermal_diffusivity_mm2_per_s": 24, "isochoric_heat_capacity_MJ_per_m3_K": 1.89, "heat_carriers": {"median_free_path_nm": 160, "median_speed_km_per_s": 2.3, "median_lifetime_ps": 64, "percent_of_heat_capacity_that_carries_half_the_heat": 3.8}, "frequency_below_which_heat_is_carried_cm-1": {"50%": 57, "90%": 121}, "percent_of_heat_by_frequency_cm-1": {"0 to 20": 8, "20 to 40": 24, "40 to 60": 20, "60 to 80": 17, "80 to 100": 13, "100 to 120": 8, "120 to 140": 5, "140 to 160": 4, "over 160": 2}, "percent_of_heat_by_branch": {"1": 20, "2": 17, "3": 18, "4": 15, "5": 10, "6": 5, "7 to 24": 15}, "modes_that_carry_the_most_heat": [{"branch": 3, "at": "q = (1/17, 0, 0)", "equivalent_wavevectors": 4, "frequency_cm-1": 24, "speed_km_per_s": 4.3, "lifetime_ps": 410, "percent_of_heat": 2.2}, {"branch": 4, "at": "q = (1/17, 0, 1/5)", "equivalent_wavevectors": 8, "frequency_cm-1": 36, "speed_km_per_s": 4.6, "lifetime_ps": 170, "percent_of_heat": 1.9}, {"branch": 2, "at": "q = (1/17, 0, 1/5)", "equivalent_wavevectors": 8, "frequency_cm-1": 19, "speed_km_per_s": 2.5, "lifetime_ps": 440, "percent_of_heat": 1.4}, {"branch": 3, "at": "q = (1/17, 1/17, 0)", "equivalent_wavevectors": 4, "frequency_cm-1": 29, "speed_km_per_s": 3.6, "lifetime_ps": 360, "percent_of_heat": 1.2}, {"branch": 2, "at": "q = (1/17, 0, 0)", "equivalent_wavevectors": 4, "frequency_cm-1": 10, "speed_km_per_s": 1.9, "lifetime_ps": 1100, "percent_of_heat": 1.2}, {"branch": 3, "at": "q = (0, 0, 1/5)", "equivalent_wavevectors": 2, "frequency_cm-1": 29, "speed_km_per_s": 5.4, "lifetime_ps": 260, "percent_of_heat": 1.1}, {"branch": 1, "at": "q = (1/17, 0, 1/5)", "equivalent_wavevectors": 8, "frequency_cm-1": 11, "speed_km_per_s": 1.6, "lifetime_ps": 830, "percent_of_heat": 1.0}, {"branch": 1, "at": "q = (2/17, 1/17, 1/5)", "equivalent_wavevectors": 16, "frequency_cm-1": 24, "speed_km_per_s": 2.2, "lifetime_ps": 260, "percent_of_heat": 1.0}], "heat_capacity_weighted_anharmonic_linewidth_percent_of_frequency": 0.27, "cubic_forces_at_classical_thermal_displacements_percent_of_harmonic": 14, "four_phonon_percent_of_heat_carrying_phonons_scattering": 7, "tunnelling_percent_of_conductivity": 0}, "structure": {"cell": {"a": 3.536, "c": 12.395}, "sites": [["Pt", "2g", 0, 0.5, 0.1331], ["Pt", "2g", 0, 0.5, 0.6221], ["Se", "1a", 0, 0, 0], ["S", "1d", 0, 0, 0.5], ["S", "2e", 0, 0, 0.2556]], "relaxed_in": "r²SCAN", "starting_structure": "a calculated one from the Materials Project"}, "ground_state": {"method": "r²SCAN", "program": "dft", "energy_above_hull_meV_per_atom": 14, "magnetic_order": "none"}, "notes_on_the_results": {"notes": ["The conductivity would be 9% higher without four-phonon scattering, and 4% lower in the relaxation-time approximation.", "Our own correction for the longest sound waves, which phono3py's mesh samples poorly, gives 6% of the conductivity.", "By the fitted force constants, the lowest optical mode at Γ is 32 cm⁻¹, moving the atoms mostly perpendicular to c, with 74% of its kinetic energy on Pt (38% on Pt2 and 35% on Pt1), 15% on S and 12% on Se; and the lowest mode of the waves that double the cell, at Z, is 20 cm⁻¹, moving the atoms mostly perpendicular to c, with 74% of its kinetic energy on Pt (62% on Pt1 and 11% on Pt2) and 19% on Se. Under 40 cm⁻¹ the fit can be off by tens of cm⁻¹, and can hide a weak instability. A mode can be low because its atoms are heavy, so these shares needn't show which atom is held most loosely.", "A separate calculation of its harmonic spectrum, by frozen waves, found no imaginary mode at its own wavevectors.", "The remaining notes are on the crystal's structure and ground state.", "At its size, the gap in r²SCAN is typically 20 to 40% too narrow, by our tests, and can be under half the real one."]}, "run_times": {"this_property": ["Drawing of randomly displaced supercells: 1 s on 4 vCPUs (AMD EPYC).", "r²SCAN single point, 90 runs: from 6 s (40 atoms, 10 k-points) to 25 s (40 atoms, 28 k-points) on 16 vCPUs (AMD EPYC), summing to 18 min.", "r²SCAN single point, 54 runs: from 21 s (24 atoms, 16 k-points) to 37 s (40 atoms, 2×2×2 k-mesh) on 4 vCPUs (AMD EPYC), summing to 24 min.", "r²SCAN DFPT permittivity and Born charges with their ground state (8 atoms, 256 k-points, 1,280-point k-mesh for the density and further k-points of its own for the field's response): 47 s on 16 vCPUs (AMD EPYC).", "phono3py and FourPhonon, phonon Boltzmann transport with three-phonon scattering and randomly sampled four-phonon processes, after a fit of force constants to given forces (8 atoms, 1,445 three-phonon q-points): 4.8 min on 16 vCPUs (AMD EPYC).", "Together these used 7.9 vCPU-hours."]}}